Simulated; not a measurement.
{"material": "amorphous Ge₄₃Te₃₃Se₂₄", "family": "selector and phase-change alloys", "design": {"base": "Ge", "second": "Te", "second_percent": 33, "third": "Se", "third_percent": 24, "fourth": null, "fourth_percent": 0}, "nominal_atomic_percent": {"Ge": 43.0, "Se": 24.0, "Te": 33.0}, "method": "One cell of this glass, which learned potentials quenched from the melt and DFT then relaxed. One cell's values scatter about the glass's. The melts were cooled under a load, which was chosen to bring six trial glasses near their measured densities. So fast a quench leaves more disorder than a real glass has, and the composition may really crystallise or unmix. VASP then calculated the cells in r²SCAN+rVV10 at one k-point, without spin. A cell counts as relaxed if no force is over 0.15 eV/Å. A learned potential proposes how the ions follow a strain or a field, and directions in which it slides are pinned. That can leave one cell's modulus a fifth too high. The moduli are Voigt's averages, an upper bound. Neighbours are counted within 0.4 Å of the sum of their covalent radii but not across four-membered rings, and their means are over the atoms. The mean bond length averages each kind of bond's median. The formation energy is from the elements' crystals and molecules, whose runs had their own cutoff and k-meshes, with no correction. The electrons' responses are plain r²SCAN's. The spectrum is of independent electrons on a finer mesh, with the empty bands raised by HSE06's shift. Tauc's line is fitted where α is 100,000 to 400,000 per cm. The index is at 1550 nm, from that spectrum alone. The index leaves out the defects' absorption, below the Tauc gap or under 0.25 eV in r²SCAN. A nearly gapless cell's index can be a fifth from the others'.", "check_against_measurements": {"summary": "Against measurements on chalcogenide films and glasses, this method's mean error, and its root-mean-square error in a change, were: density 3% low and 4% (32 cases, and 1 with no value); Young's modulus 14% low and 20% (32 cases); index 7% high and 11% (18 cases); dielectric constant κ 4% high and 24% (8 cases, and 2 with no value); Tauc gap 22% low and 29% (27 cases). Over amorphous materials of all sorts, they were 1% high and 2% for 50 bond lengths, and 1% high and 13% for 53 coordination numbers. Between like materials the Tauc gap did no better than predicting no change. There were too few cases to judge dielectric constant κ. No formation energy or thermal conductivity was compared.", "properties": {"density": {"bar": "met", "least_change_taken_as_resolved": "10%"}, "Young's modulus": {"bar": "missed, with an error in a change of 20%, against a bar of 13% and 44% for predicting no change", "least_change_taken_as_resolved": "22%"}, "refractive index": {"bar": "missed, with an error in a change of 11%, against a bar of 3.5% and 22% for predicting no change", "least_change_taken_as_resolved": "13%"}, "mean bond length": {"bar": "missed, with an error in a change of 2.7% among films, against a bar of 2% and 22% for predicting no change", "least_change_taken_as_resolved": "4%"}, "mean coordination number": {"bar": "missed, with an error in a change of 13% (15% among films), against a bar of 10% and 69% for predicting no change", "least_change_taken_as_resolved": "17%"}}, "failed": {"Tauc gap, between like materials": "an error in a change of 29%, against a bar of 9% and 24% for predicting no change"}}, "atoms_in_the_cell": {"Ge": 43, "Se": 24, "Te": 33}, "density_g_per_cm3": 4.997, "youngs_modulus_gpa": 21.275, "mean_coordination": 2.88, "mean_bond_length_angstrom": 2.574, "formation_energy_ev_per_atom": -0.027, "static_dielectric_constant": 18.78, "refractive_index": 3.859, "tauc_gap_ev": 0.536, "bulk_modulus_gpa": 18.399, "shear_modulus_gpa": 8.137, "electronic_dielectric_constant": 11.908, "hse06_gap_between_levels_at_gamma_ev": 0.856, "failures": [], "structure_from_the_learned_potential": {"cubic_cell_side_angstrom": 14.5, "positions_angstrom": {"Ge": [[12.201, 4.956, 13.18], [3.28, 11.518, 12.884], [11.022, 2.687, 9.893], [12.672, 0.701, 11.422], [8.27, 9.976, 11.885], [11.806, 11.561, 12.68], [9.472, 8.574, 4.567], [5.616, 7.793, 5.737], [13.376, 12.287, 9.549], [3.944, 9.75, 9.551], [5.033, 4.072, 7.224], [10.718, 8.021, 13.352], [0.938, 13.009, 12.313], [7.375, 2.131, 8.747], [0.572, 6.755, 3.784], [13.521, 8.303, 0.514], [1.279, 4.226, 6.717], [3.646, 5.527, 3.857], [1.496, 7.661, 8.799], [5.875, 10.529, 2.713], [11.654, 10.378, 6.954], [1.624, 3.566, 12.875], [11.187, 13.79, 5.959], [5.63, 0.965, 1.382], [4.16, 0.741, 7.316], [10.766, 0.84, 2.204], [0.561, 0.845, 0.509], [4.597, 3.221, 10.694], [8.919, 2.944, 14.447], [11.323, 2.756, 5.96], [12.743, 6.733, 6.716], [6.475, 9.6, 9.16], [5.719, 14.176, 3.649], [5.83, 4.566, 0.527], [8.951, 5.992, 7.479], [14.222, 11.544, 1.154], [3.623, 4.371, 1.614], [5.987, 10.804, 0.233], [8.074, 3.856, 12.211], [1.494, 13.362, 3.505], [12.778, 13.201, 4.099], [10.781, 4.357, 0.686], [3.719, 12.929, 4.485]], "Se": [[3.496, 2.018, 2.09], [10.621, 9.651, 11.41], [2.64, 9.535, 7.616], [13.681, 11.637, 7.28], [13.76, 3.155, 12.92], [8.337, 10.426, 14.215], [3.56, 11.898, 10.463], [2.586, 7.568, 2.959], [12.211, 0.884, 7.358], [13.417, 13.945, 13.562], [9.575, 0.667, 0.161], [0.064, 7.934, 5.778], [14.479, 11.448, 3.889], [11.627, 9.716, 0.488], [13.585, 4.653, 7.67], [13.209, 7.172, 12.86], [3.686, 10.71, 3.679], [2.108, 5.254, 14.468], [6.258, 4.468, 9.438], [1.018, 9.497, 0.536], [11.587, 9.831, 4.656], [9.658, 3.483, 7.778], [1.771, 13.128, 1.127], [11.54, 13.099, 2.09]], "Te": [[5.672, 2.696, 13.076], [6.904, 5.327, 5.711], [7.369, 3.162, 2.148], [0.409, 14.346, 9.966], [8.787, 1.481, 10.976], [6.317, 7.995, 3.12], [3.254, 7.665, 10.862], [9.506, 0.905, 4.588], [9.656, 12.074, 7.145], [14.159, 10.624, 11.436], [4.457, 9.132, 13.548], [6.177, 1.253, 5.735], [11.784, 8.288, 8.568], [7.494, 6.436, 14.194], [2.413, 1.096, 13.03], [12.975, 6.517, 2.297], [9.446, 6.399, 1.714], [11.099, 13.16, 10.387], [5.278, 13.123, 13.81], [1.129, 4.218, 4.092], [1.753, 1.705, 7.044], [10.721, 5.166, 11.062], [7.671, 9.273, 6.696], [3.371, 12.767, 7.053], [10.607, 6.113, 5.249], [4.915, 0.741, 9.844], [12.315, 2.982, 2.25], [3.078, 6.04, 7.165], [7.504, 12.254, 3.767], [14.332, 0.771, 4.068], [7.325, 7.781, 10.869], [2.238, 4.28, 10.453], [7.356, 11.782, 10.321]]}}, "structure_relaxed_by_dft": {"cubic_cell_side_angstrom": 14.529, "positions_angstrom": {"Ge": [[12.285, 5.05, 13.082], [3.053, 11.357, 13.014], [11.162, 3.115, 9.706], [12.669, 0.858, 11.621], [8.353, 10.046, 11.756], [11.913, 11.98, 12.863], [9.188, 9.205, 4.452], [5.339, 7.917, 5.479], [13.385, 12.494, 9.645], [3.657, 9.676, 9.598], [5.049, 3.851, 7.154], [10.672, 8.273, 13.521], [0.967, 13.248, 12.325], [7.741, 2.344, 8.524], [0.484, 6.615, 4.181], [13.501, 8.341, 0.812], [1.074, 3.616, 7.27], [3.375, 4.933, 4.294], [1.425, 7.37, 8.789], [5.965, 10.409, 2.552], [11.441, 10.77, 7.053], [1.556, 3.405, 12.898], [11.094, 14.239, 5.812], [5.79, 0.681, 1.369], [4.628, 0.367, 7.441], [10.942, 0.743, 1.953], [1.378, 0.925, 1.037], [4.807, 3.026, 10.655], [9.05, 2.83, 14.271], [11.45, 3.396, 6.053], [12.243, 6.998, 6.669], [6.215, 9.686, 9.2], [5.928, 14.056, 3.721], [5.782, 4.553, 0.402], [8.471, 6.866, 7.369], [14.407, 11.575, 1.187], [3.559, 4.224, 1.733], [5.964, 10.712, 0.106], [8.19, 3.922, 12.115], [1.64, 13.182, 3.747], [12.75, 13.172, 4.203], [11.0, 4.147, 0.498], [3.978, 12.724, 4.603]], "Se": [[3.61, 1.774, 2.185], [10.713, 9.867, 11.529], [2.292, 9.396, 7.704], [13.603, 11.764, 7.38], [13.902, 3.702, 11.931], [8.32, 10.505, 14.101], [3.238, 11.789, 10.545], [2.641, 7.193, 3.459], [12.266, 1.284, 7.165], [13.539, 14.136, 13.641], [9.629, 0.516, 14.502], [14.258, 8.05, 5.907], [14.457, 11.405, 3.934], [11.676, 9.827, 0.749], [12.952, 4.9, 7.576], [13.148, 7.338, 13.107], [3.825, 10.548, 3.624], [1.625, 4.769, 0.289], [6.328, 4.39, 9.373], [1.061, 9.364, 0.92], [11.453, 10.262, 4.741], [9.607, 3.947, 7.857], [2.096, 13.023, 1.366], [11.661, 13.037, 2.077]], "Te": [[5.864, 2.579, 13.039], [6.689, 5.45, 5.674], [7.402, 3.092, 1.923], [0.319, 0.123, 9.988], [9.014, 1.629, 10.805], [6.453, 7.884, 2.996], [3.213, 7.485, 10.837], [9.569, 1.137, 4.175], [9.568, 12.643, 7.197], [14.097, 10.83, 11.541], [4.46, 8.98, 13.553], [6.734, 0.884, 5.918], [11.351, 8.588, 8.556], [7.648, 6.385, 14.125], [2.538, 1.024, 13.107], [13.089, 6.402, 2.441], [9.641, 6.177, 1.546], [11.088, 13.312, 10.475], [5.203, 12.989, 13.692], [0.74, 4.021, 4.516], [2.46, 1.336, 6.481], [10.661, 5.473, 11.104], [7.411, 9.431, 6.707], [4.2, 12.332, 7.152], [10.093, 6.626, 5.123], [4.997, 0.5, 10.034], [12.695, 2.69, 1.804], [2.957, 5.606, 7.218], [7.687, 12.065, 3.572], [14.504, 0.621, 4.149], [7.291, 7.86, 10.766], [2.426, 4.056, 10.495], [7.349, 11.839, 10.2]]}}, "run_times": ["melt and quench on a learned NEP in LAMMPS, and an anneal on PET-MAD-S 1.6, 6 runs (100 atoms): 943 to 1,061 s each on 4 vCPUs (AMD EPYC).", "r²SCAN+rVV10 relaxation in VASP, 6 runs (100 atoms): 736 to 1,745 s each on 16 vCPUs (AMD EPYC, Intel Xeon).", "r²SCAN response to a field in VASP, 2 runs (100 atoms): 1,651 to 2,899 s each on 16 vCPUs (AMD EPYC).", "r²SCAN+rVV10 force constants in VASP, 2 runs (100 atoms): 576 to 653 s each on 16 vCPUs (AMD EPYC, Intel Xeon).", "r²SCAN+rVV10 elastic constants in VASP, 6 runs (100 atoms): 733 to 986 s each on 16 vCPUs (AMD EPYC, Intel Xeon).", "HSE06 levels in VASP, 4 runs (100 atoms): 158 to 275 s each on 16 vCPUs (AMD EPYC, Intel Xeon).", "r²SCAN optical spectrum in VASP, 4 runs (100 atoms): 561 to 735 s each on 16 vCPUs (AMD EPYC).", "r²SCAN response to a field in VASP, with no result, 2 runs: 56 to 133 s each on 16 vCPUs (AMD EPYC, Intel Xeon)."]}